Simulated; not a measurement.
{"formula": "Gd2W3O12", "space_group": "Pbcn", "property": "Mössbauer parameters", "of": {"nucleus": "155Gd"}, "method": {"name": "r²SCAN", "program": "dft", "known_error": "In our tests its isomer shifts missed 17 measured ones by 0.02 mm/s on average, of a range of 0.7."}, "notes": ["The parameters are for atoms at rest. Velocities are for the γ ray of 86.5 keV. The coupling is eQVzz, for the ground level's tabulated quadrupole moment Q of +1270 mb (Stone, IAEA, INDC(NDS)-0833, 2021).", "The isomer shift is against a source in SmPd₃, from the density at the nucleus by a straight line that is fitted to the measured shifts of 17 sites. Thirteen of those sites are in closely related silicides, and none is in an oxide. In our tests on three metals, Vzz was 0.4 to 1.6 times the measured one.", "Spin–orbit coupling is left out, which can move the gradients at and beside Gd and W. In our tests it moved some heavy elements' by next to nothing, and Bi's in Bi₂Se₃ by over half.", "The gradients are those of the magnetic state, whose order, uneven filling of the orbitals or slight distortion can give a site a gradient or an asymmetry that the structure's symmetry forbids.", "The remaining notes are on the crystal's structure and ground state.", "In a wide-gap oxide of Ti, V, Nb, Ta, Mo or W, the gap in r²SCAN is typically 0 to 15% below the measured edge of absorption, by our tests.", "r²SCAN can choose the wrong magnetic order, or give one to a crystal that really has none."], "caution": "The crystal's structure or ground state is in some doubt; see the notes after the results.", "values": {"sites": {"Gd": {"isomer_shift_mm_per_s": 0.54, "quadrupole_coupling_mm_per_s": 1.91, "Vzz_1e21_V_per_m2": 4.34, "asymmetry": 0.27, "Vzz_axis": "at 56° to its shortest bond (to O)"}}}, "structure": {"cell": {"a": 14.229, "b": 10.164, "c": 10.267}, "sites": [["Gd", "8d", 0.1178, 0.2492, 0.0312], ["W", "4c", 0, 0.9749, 0.25], ["W", "8d", 0.1425, 0.3905, 0.3851], ["O", "8d", 0.0343, 0.3191, 0.4329], ["O", "8d", 0.0611, 0.1256, 0.8631], ["O", "8d", 0.0818, 0.0762, 0.1665], ["O", "8d", 0.1384, 0.4371, 0.9127], ["O", "8d", 0.1607, 0.3601, 0.2167], ["O", "8d", 0.2353, 0.32, 0.4775]], "relaxed_in": "r²SCAN", "starting_structure": "a calculated one from the Materials Project"}, "ground_state": {"method": "r²SCAN", "program": "dft", "energy_above_hull_meV_per_atom": 32, "magnetic_order": "antiferromagnetic", "kind_of_order_is_decided_in_this_method": false}, "notes_on_the_results": {"notes": ["No hyperfine field is given, since in our tests at Eu and Gd its contact part was 3 to 8 times the whole measured field.", "The remaining notes are on the crystal's structure and ground state.", "The crystal's relaxation began in space group P2_1/c with 68 atoms in the primitive cell, and ended within 0.03 Å of the higher symmetry of space group Pbcn.", "The crystal lies 32 meV per atom above another structure of this formula, one from the Materials Project in space group C2/c.", "The magnetic order is undecided, since the lowest states are too close to rank with confidence."]}, "run_times": {"this_property": ["r²SCAN single point with electric field gradients (68 atoms, 36 k-points, spin-polarised): 8.7 min on 16 vCPUs (AMD EPYC)."]}}